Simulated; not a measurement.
{"film": "amorphous InGaZnO₄ (cooled at 270 K/ps)", "defect": "one added H", "method": "Plane-wave PAW DFT in VASP 6.6.1, with the potentials In_d, Ga_d_GW, Zn, O and H, at 450 eV, in a periodic amorphous cell of about 72 metal atoms, made self-consistent at the one k-point (¼, ¼, ¼). Each run begins with a rough one in PBEsol, which in a charged cell gives a BRMIX warning, as it starts from neutral atoms. Every run is a single point at a structure that r²SCAN relaxed in our DFT code, in a cell that a learned potential had quenched. A defect's structure is a minimum from a search about one site. It needn't be the lowest there, nor its charge the stable one. The cell has one defect for about 100 O, and a uniform background cancels any charge. Its O are matched to the perfect film's by the least movement, which also names any vacant site, and a distance from the defect is from the nearest of that site and its H. r²SCAN and LAK are meta-GGAs, and HSE06 is a screened hybrid. A quadrupole coupling, as NMR sees it, is C_Q = eQV_zz/h, where V_zz is the largest principal value in size of the electric field gradient at the nucleus, with the atoms at rest and no spin. η is that tensor's asymmetry, from 0 to 1, and near 1 the sign of C_Q means little. Q is 2.85783 for ²H, −25.58 for ¹⁷O, 772 for ¹¹⁵In, 107 for ⁷¹Ga and 122 for ⁶⁷Zn, in mb (Pyykkö, Mol. Phys. 116, 1328, 2018), the last good to 8%. The cores are frozen, so their polarisation is left out. The atoms described are any H, any hydroxyl's O, the nearest metal to any H on metal and, where electrons are trapped, the nearby metal or pair of metals whose spheres gain most s electrons in r²SCAN. Beside an H, those must also match the metals that hold the electrons in our DFT code. If that leaves no O or no metal, the most changed one is added, which is that within 4 Å whose 1s level the defect moves most, up or down. In, Ga and Zn count as bonded to O within 2.65, 2.35 and 2.5 Å, and to H within 2.45, 2.2 and 2.25, and H to O within 1.3. Sites with no such form, which can be most of them, give no value. Two sites that lead to one form count once, and a quantity is over those that have it in all its methods.", "film's_making": "The film is modelled by 8 cubic, periodic and stoichiometric cells of 168 atoms, with no surface and no hydrogen of their own. A learned potential cooled each from a melt, at 270 K/ps from 1,900 to 700 K, at no pressure. r²SCAN relaxed the cells to zero pressure, though a cube keeps a shear stress of about 1 GPa, and aged them: it put a vacancy (neutral, and +2) or a proton at each O, or a hydride beside each metal atom, relaxed, undid that and relaxed again, and kept any form that was over 0.04 eV lower with no O–O or metal–metal bond. A wider search can still find lower ones. A sputtered or ALD film isn't made so, and its structure may differ.", "known_errors": "Against PySCF's r²SCAN with all electrons in 11 small molecules, the gradients at In, Ga and Zn were on average 10 to 12% too small with the usual potentials, and 2 to 4% with semicore ones, which free the next s and p shells. With either they were about 4% too small at O, and 3% too large at H. In four cells of amorphous InGaZnO₄, semicore potentials raised In's by 10%, Ga's by 9% and Zn's by 4%. No value here is corrected for that. In five defects' cells with the usual potentials, a cutoff of 600 eV or four k-points moved an element's in r²SCAN by under 1% on average. No larger cell was tried, and no second code has repeated a film.", "lab_check": "Against seven measured couplings of Zn, Ga and O in crystalline oxides and hydroxides, r²SCAN's median miss was 20%, which misses our bar of 15%, LAK's 20% and HSE06's 18%. r²SCAN's were 20 to 26% too small at three Ga, 43% at the one Zn, and up to 17% too large at three O. With semicore potentials, which we tried afterwards, its median miss was 18%. We found none at In or H, or in a film.", "summary_of": "Quadrupole couplings", "density_g/cm³": 5.75, "cells": 8, "the size of ²H's C_Q at a hydroxyl's H at charge +1, in MHz": {"values": 36, "how_many_of_those_are_of_a_form_that": {"lies over another that a wider search found at its site": 8, "leaves a lasting rearrangement of the film": 10}, "mean": {"r²SCAN": 0.248, "LAK": 0.247, "HSE06": 0.249}, "standard_deviation": {"r²SCAN": 0.047, "LAK": 0.048, "HSE06": 0.047}, "least": {"r²SCAN": 0.13, "LAK": 0.124, "HSE06": 0.129}, "most": {"r²SCAN": 0.306, "LAK": 0.307, "HSE06": 0.309}, "mean_by_the_atom's_neighbours,_or_for_a_hydroxyl's_H_by_its_O's": {"In2Zn (7 values)": {"r²SCAN": 0.256, "LAK": 0.255, "HSE06": 0.257}, "InGa (4 values)": {"r²SCAN": 0.238, "LAK": 0.237, "HSE06": 0.238}, "InGaZn (6 values)": {"r²SCAN": 0.235, "LAK": 0.234, "HSE06": 0.236}, "InZn2 (6 values)": {"r²SCAN": 0.248, "LAK": 0.246, "HSE06": 0.248}}}, "the size of ²H's C_Q at a hydroxyl's H at charge −1 (with two electrons trapped on metals), in MHz": {"values": 34, "how_many_of_those_are_of_a_form_that": {"is shallow in r²SCAN, and may ionise in a larger cell": 15, "is of a sort that in HSE06 is almost never as stable as charge +1, except in Ga-rich films with no In": 34, "leaves a lasting rearrangement of the film": 18, "lies over another that a wider search found at its site": 5, "relaxes to another structure in HSE06": 2}, "mean": {"r²SCAN": 0.245, "LAK": 0.244, "HSE06": 0.246}, "standard_deviation": {"r²SCAN": 0.052, "LAK": 0.053, "HSE06": 0.053}, "least": {"r²SCAN": 0.106, "LAK": 0.1, "HSE06": 0.105}, "most": {"r²SCAN": 0.318, "LAK": 0.319, "HSE06": 0.319}, "mean_by_the_atom's_neighbours,_or_for_a_hydroxyl's_H_by_its_O's": {"Ga2Zn (3 values)": {"r²SCAN": 0.236, "LAK": 0.235, "HSE06": 0.238}, "In2 (4 values)": {"r²SCAN": 0.229, "LAK": 0.228, "HSE06": 0.23}, "In2Zn (6 values)": {"r²SCAN": 0.225, "LAK": 0.223, "HSE06": 0.226}, "InGa (3 values)": {"r²SCAN": 0.284, "LAK": 0.284, "HSE06": 0.286}, "InGaZn (4 values)": {"r²SCAN": 0.256, "LAK": 0.255, "HSE06": 0.257}, "InZn2 (5 values)": {"r²SCAN": 0.263, "LAK": 0.262, "HSE06": 0.264}}}, "the size of ²H's C_Q at an H on metal at charge −1, in MHz": {"values": 32, "how_many_of_those_are_of_a_form_that": {"leaves a lasting rearrangement of the film": 9, "is of a sort that usually isn't the lowest at this charge": 32, "relaxes to another structure in HSE06": 1}, "mean": {"r²SCAN": 0.066, "LAK": 0.068, "HSE06": 0.067}, "standard_deviation": {"r²SCAN": 0.015, "LAK": 0.015, "HSE06": 0.015}, "least": {"r²SCAN": 0.034, "LAK": 0.035, "HSE06": 0.036}, "most": {"r²SCAN": 0.093, "LAK": 0.096, "HSE06": 0.096}, "mean_by_the_atom's_neighbours,_or_for_a_hydroxyl's_H_by_its_O's": {"Ga (5 values)": {"r²SCAN": 0.076, "LAK": 0.079, "HSE06": 0.077}, "InZn (11 values)": {"r²SCAN": 0.073, "LAK": 0.076, "HSE06": 0.075}, "Zn2 (3 values)": {"r²SCAN": 0.051, "LAK": 0.053, "HSE06": 0.052}}}, "the size of ¹¹⁵In's C_Q at a metal with a share of the trapped electrons at charge −1 (with two electrons trapped on metals), in MHz": {"values": 38, "how_many_of_those_are_of_a_form_that": {"is shallow in r²SCAN, and may ionise in a larger cell": 17, "is of a sort that in HSE06 is almost never as stable as charge +1, except in Ga-rich films with no In": 38, "leaves a lasting rearrangement of the film": 18, "lies over another that a wider search found at its site": 6, "relaxes to another structure in HSE06": 2}, "mean": {"r²SCAN": 302, "LAK": 308, "HSE06": 320}, "standard_deviation": {"r²SCAN": 82, "LAK": 83}, "least": {"r²SCAN": 111, "LAK": 105, "HSE06": 114}, "most": {"r²SCAN": 540, "LAK": 545, "HSE06": 572}, "mean_by_the_atom's_neighbours,_or_for_a_hydroxyl's_H_by_its_O's": {"3 O (15 values)": {"r²SCAN": 341, "LAK": 348, "HSE06": 360}, "4 O (18 values)": {"r²SCAN": 279, "LAK": 287, "HSE06": 298}, "5 O (4 values)": {"r²SCAN": 246, "LAK": 249, "HSE06": 262}}}, "the size of ¹¹⁵In's C_Q at the most changed metal within 4 Å at charge +1, in MHz": {"values": 9, "how_many_of_those_are_of_a_form_that": {"leaves a lasting rearrangement of the film": 5, "lies over another that a wider search found at its site": 2}, "mean": {"r²SCAN": 221, "LAK": 218, "HSE06": 233}, "standard_deviation": {"r²SCAN": 79, "LAK": 78, "HSE06": 83}, "most": {"r²SCAN": 318, "LAK": 313, "HSE06": 336}, "mean_by_the_atom's_neighbours,_or_for_a_hydroxyl's_H_by_its_O's": {"5 O (4 values)": {"r²SCAN": 194, "LAK": 190, "HSE06": 204}, "6 O (4 values)": {"r²SCAN": 240, "LAK": 238, "HSE06": 252}}}, "the size of ¹¹⁵In's C_Q at the nearest metal to an H on metal at charge −1, in MHz": {"values": 6, "how_many_of_those_are_of_a_form_that": {"is of a sort that usually isn't the lowest at this charge": 6, "leaves a lasting rearrangement of the film": 2}, "mean": {"r²SCAN": 318, "LAK": 315, "HSE06": 333}, "standard_deviation": {"r²SCAN": 110, "LAK": 109, "HSE06": 116}, "least": {"r²SCAN": 161, "LAK": 160, "HSE06": 168}, "most": {"r²SCAN": 482, "LAK": 480, "HSE06": 507}}, "the size of ¹⁷O's C_Q at a hydroxyl's O at charge +1, in MHz": {"values": 36, "how_many_of_those_are_of_a_form_that": {"lies over another that a wider search found at its site": 8, "leaves a lasting rearrangement of the film": 10}, "mean": {"r²SCAN": 5.56, "LAK": 5.75, "HSE06": 5.61}, "standard_deviation": {"r²SCAN": 0.95, "LAK": 0.93, "HSE06": 0.95}, "least": {"r²SCAN": 2.76, "LAK": 3.05, "HSE06": 2.8}, "most": {"r²SCAN": 7.03, "LAK": 7.21, "HSE06": 7.21}, "mean_by_the_atom's_neighbours,_or_for_a_hydroxyl's_H_by_its_O's": {"In2Zn (7 values)": {"r²SCAN": 5.39, "LAK": 5.63, "HSE06": 5.44}, "InGa (4 values)": {"r²SCAN": 6.27, "LAK": 6.29, "HSE06": 6.38}, "InGaZn (6 values)": {"r²SCAN": 5.12, "LAK": 5.35, "HSE06": 5.16}, "InZn2 (6 values)": {"r²SCAN": 5.44, "LAK": 5.72, "HSE06": 5.48}}}, "the size of ¹⁷O's C_Q at a hydroxyl's O at charge −1 (with two electrons trapped on metals), in MHz": {"values": 34, "how_many_of_those_are_of_a_form_that": {"is shallow in r²SCAN, and may ionise in a larger cell": 15, "is of a sort that in HSE06 is almost never as stable as charge +1, except in Ga-rich films with no In": 34, "leaves a lasting rearrangement of the film": 18, "lies over another that a wider search found at its site": 5, "relaxes to another structure in HSE06": 2}, "mean": {"r²SCAN": 5.53, "LAK": 5.74, "HSE06": 5.58}, "standard_deviation": {"r²SCAN": 1.11, "LAK": 1.11, "HSE06": 1.12}, "least": {"r²SCAN": 3.46, "LAK": 3.51, "HSE06": 3.51}, "most": {"r²SCAN": 7.29, "LAK": 7.45, "HSE06": 7.36}, "mean_by_the_atom's_neighbours,_or_for_a_hydroxyl's_H_by_its_O's": {"Ga2Zn (3 values)": {"r²SCAN": 5.14, "LAK": 5.37, "HSE06": 5.17}, "In2 (4 values)": {"r²SCAN": 5.89, "LAK": 5.96, "HSE06": 5.99}, "In2Zn (6 values)": {"r²SCAN": 4.78, "LAK": 5.09, "HSE06": 4.8}, "InGa (3 values)": {"r²SCAN": 6.38, "LAK": 6.58, "HSE06": 6.41}, "InGaZn (4 values)": {"r²SCAN": 6.06, "LAK": 6.15, "HSE06": 6.15}, "InZn2 (5 values)": {"r²SCAN": 5.62, "LAK": 5.9, "HSE06": 5.68}}}, "the size of ¹⁷O's C_Q at the most changed O within 4 Å at charge −1, in MHz": {"values": 32, "how_many_of_those_are_of_a_form_that": {"leaves a lasting rearrangement of the film": 9, "is of a sort that usually isn't the lowest at this charge": 32, "relaxes to another structure in HSE06": 1}, "mean": {"r²SCAN": 4.16, "LAK": 3.91, "HSE06": 4.31}, "standard_deviation": {"r²SCAN": 1.54, "LAK": 1.43, "HSE06": 1.6}, "least": {"r²SCAN": 1.65, "LAK": 1.56, "HSE06": 1.72}, "most": {"r²SCAN": 6.39, "LAK": 6.03, "HSE06": 6.6}, "mean_by_the_atom's_neighbours,_or_for_a_hydroxyl's_H_by_its_O's": {"GaZn3 (3 values)": {"r²SCAN": 2.74, "LAK": 2.58, "HSE06": 2.85}, "In2Ga (6 values)": {"r²SCAN": 5.17, "LAK": 4.84, "HSE06": 5.37}, "InGa2 (3 values)": {"r²SCAN": 5.37, "LAK": 5.09, "HSE06": 5.58}, "InGaZn (4 values)": {"r²SCAN": 5.67, "LAK": 5.29, "HSE06": 5.87}, "InGaZn2 (4 values)": {"r²SCAN": 2.68, "LAK": 2.56, "HSE06": 2.74}}}, "the size of ⁶⁷Zn's C_Q at a metal with a share of the trapped electrons at charge −1 (with two electrons trapped on metals), in MHz": {"values": 7, "how_many_of_those_are_of_a_form_that": {"is shallow in r²SCAN, and may ionise in a larger cell": 5, "leaves a lasting rearrangement of the film": 3, "lies over another that a wider search found at its site": 1, "is of a sort that in HSE06 is almost never as stable as charge +1, except in Ga-rich films with no In": 7}, "mean": {"r²SCAN": 21.2, "LAK": 21.3, "HSE06": 21.6}, "standard_deviation": {"r²SCAN": 6.2, "LAK": 6.6, "HSE06": 7.0}, "least": {"r²SCAN": 10.4, "LAK": 9.4, "HSE06": 8.9}, "most": {"r²SCAN": 29.0, "LAK": 29.3, "HSE06": 30.3}}, "the size of ⁶⁷Zn's C_Q at the most changed metal within 4 Å at charge +1, in MHz": {"values": 13, "how_many_of_those_are_of_a_form_that": {"lies over another that a wider search found at its site": 4, "leaves a lasting rearrangement of the film": 4}, "mean": {"r²SCAN": 33.5, "LAK": 34.0, "HSE06": 34.4}, "standard_deviation": {"r²SCAN": 12.2, "LAK": 12.3, "HSE06": 12.2}, "least": {"r²SCAN": 16.1, "LAK": 16.5, "HSE06": 16.6}, "most": {"r²SCAN": 52.2, "LAK": 52.8, "HSE06": 53.1}, "mean_by_the_atom's_neighbours,_or_for_a_hydroxyl's_H_by_its_O's": {"3 O (4 values)": {"r²SCAN": 48.3, "LAK": 49.0, "HSE06": 49.2}, "4 O (8 values)": {"r²SCAN": 28.2, "LAK": 28.6, "HSE06": 29.2}}}, "the size of ⁶⁷Zn's C_Q at the nearest metal to an H on metal at charge −1, in MHz": {"values": 14, "how_many_of_those_are_of_a_form_that": {"is of a sort that usually isn't the lowest at this charge": 14, "leaves a lasting rearrangement of the film": 5, "relaxes to another structure in HSE06": 1}, "mean": {"r²SCAN": 22.8, "LAK": 23.2, "HSE06": 23.6}, "standard_deviation": {"r²SCAN": 9.9, "LAK": 10.1, "HSE06": 10.1}, "least": {"r²SCAN": 10.6, "LAK": 10.9, "HSE06": 10.9}, "most": {"r²SCAN": 48.6, "LAK": 49.3, "HSE06": 49.5}, "mean_by_the_atom's_neighbours,_or_for_a_hydroxyl's_H_by_its_O's": {"3 O and 1 H (9 values)": {"r²SCAN": 19.9, "LAK": 20.2, "HSE06": 20.6}, "4 O and 1 H (4 values)": {"r²SCAN": 22.9, "LAK": 23.6, "HSE06": 23.9}}}, "the size of ⁷¹Ga's C_Q at a metal with a share of the trapped electrons at charge −1 (with two electrons trapped on metals), in MHz": {"values": 8, "how_many_of_those_are_of_a_form_that": {"is of a sort that in HSE06 is almost never as stable as charge +1, except in Ga-rich films with no In": 8, "leaves a lasting rearrangement of the film": 4}, "mean": {"r²SCAN": 18.7, "LAK": 19.8, "HSE06": 19.6}, "standard_deviation": {"r²SCAN": 10.4, "LAK": 10.5, "HSE06": 10.7}, "least": {"r²SCAN": 8.5, "LAK": 9.2, "HSE06": 9.0}, "most": {"r²SCAN": 36.7, "LAK": 37.7, "HSE06": 37.9}}, "the size of ⁷¹Ga's C_Q at the most changed metal within 4 Å at charge +1, in MHz": {"values": 14, "how_many_of_those_are_of_a_form_that": {"lies over another that a wider search found at its site": 2, "leaves a lasting rearrangement of the film": 1}, "mean": {"r²SCAN": 16.6, "LAK": 16.7, "HSE06": 17.2}, "standard_deviation": {"r²SCAN": 6.7, "LAK": 6.8, "HSE06": 7.0}, "least": {"r²SCAN": 6.5, "LAK": 6.3, "HSE06": 6.6}, "most": {"r²SCAN": 28.1, "LAK": 28.6, "HSE06": 29.3}, "mean_by_the_atom's_neighbours,_or_for_a_hydroxyl's_H_by_its_O's": {"4 O (10 values)": {"r²SCAN": 16.5, "LAK": 16.6, "HSE06": 17.2}, "5 O (4 values)": {"r²SCAN": 16.7, "LAK": 16.9, "HSE06": 17.3}}}, "the size of ⁷¹Ga's C_Q at the nearest metal to an H on metal at charge −1, in MHz": {"values": 12, "how_many_of_those_are_of_a_form_that": {"leaves a lasting rearrangement of the film": 2, "is of a sort that usually isn't the lowest at this charge": 12}, "mean": {"r²SCAN": 18.5, "LAK": 18.6, "HSE06": 19.0}, "standard_deviation": {"r²SCAN": 10.3, "LAK": 10.4, "HSE06": 10.6}, "least": {"r²SCAN": 6.3, "LAK": 6.2, "HSE06": 6.3}, "most": {"r²SCAN": 35.7, "LAK": 35.8, "HSE06": 36.6}, "mean_by_the_atom's_neighbours,_or_for_a_hydroxyl's_H_by_its_O's": {"3 O and 1 H (5 values)": {"r²SCAN": 25.9, "LAK": 25.8, "HSE06": 26.5}, "4 O and 1 H (7 values)": {"r²SCAN": 13.3, "LAK": 13.4, "HSE06": 13.7}}}}